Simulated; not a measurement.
{"material": "amorphous Ge₄₅Se₅₅", "nominal_atomic_percent": {"Ge": 45.0, "Se": 55.0}, "how_its_cells_were_made": "A learned potential (a NEP) cooled 6 melts of about 100 atoms (starting temperature 1200 K) at 0.7 K/ps, under 0.3 GPa, and another, PET-MAD, annealed them. VASP, in r²SCAN+rVV10 without spin, then relaxed each glass's atoms and volume at 0 K. The melts were cooled under a load, which was chosen to bring six trial glasses near their measured densities. So fast a quench leaves more disorder than a real glass has, and the composition may really crystallise or unmix.", "cells": 6, "density": {"method": "The volume that VASP's r²SCAN+rVV10 gave after the learned potential's quench.", "known_error": "It was about 4% under the measured density in 32 chalcogenide glasses and films.", "g_per_cm3": 4.62}, "thermal_conductivity": {"method": "Calculated by the harmonic theory of Allen and Feldman, in r²SCAN+rVV10 without spin, by our plane-wave PAW DFT code. That relaxed each cell's atoms again at its volume, to 0.003 eV/Å, and found its force constants by perturbation theory, at 300 eV and Γ. They were interpolated to 4×4×4 wavevectors, with the long-ranged forces of the Born charges. A mode's diffusivity sums its couplings to the others by the heat flux, and we gave that sum's delta function a Gaussian's standard deviation of 0.41 to 0.42 meV, which is four spacings of the lower half of the modes. The modes have Bose–Einstein statistics, and the structure is frozen at every temperature. Anharmonicity, the long free paths of sound waves, any electrons' heat and a film's interfaces are left out.", "known_error": "It usually reads low, and it failed its check on changes. For about 35 chalcogenide glasses and films at room temperature, it gave a median of about 0.75 of the measured value, and 0.6 to 1.15 for eight in ten. Most bulk selenides read about 0.7, as did Ge₂Sb₂Te₅, the best-measured film, while one laboratory's films and two Te-rich glasses mostly read high. It followed the changes among bulk Ge–Ga–Se glasses, but among like tellurides it did worse than assuming none. Other temperatures are unchecked, and many such glasses soften or crystallise below 600 K.", "numerical_tests": "In tests on about ten chalcogenide cells, another k-point moved the value at 300 K by up to 4%, and the recommended 500 eV by about 1% at most. Leaving out the Born charges' forces lowered it by 2 to 6%. VASP's force constants, with our own sum, gave 7% more in one cell. Twice the atoms moved GeSe₂'s by −1 ± 3%.", "cautions": ["Some of these results are doubtful; see the notes after them."], "at_300_k_w_per_m_k": 0.196, "its_standard_error_over_the_cells": 0.006, "by_cell_at_300_k_w_per_m_k": {"1": 0.204, "2": 0.185, "3": 0.184, "4": 0.222, "5": 0.192, "6": 0.189}, "thermal_diffusivity_at_300_k_mm2_per_s": 0.136, "by_temperature_w_per_m_k": {"100 K": 0.174, "150 K": 0.186, "200 K": 0.192, "250 K": 0.195, "300 K": 0.196, "400 K": 0.198, "500 K": 0.198, "600 K": 0.199}, "notes_on_the_results": {"cautions": ["In cell 4, some interpolated modes away from Γ are imaginary, and are left out.", "In cell 4, halving or doubling the Gaussian changes the value at 300 K by 31%.", "In cell 4, halving or doubling the Gaussian changes the value at 100 K by 35%."]}}, "minimum_thermal_conductivity": {"method": "Cahill and Pohl's formula, for comparison, with the speeds of sound from Voigt's averages of VASP's r²SCAN+rVV10 elastic constants. For those a learned potential proposed how the ions follow a strain.", "known_error": "It reads high. For about 35 chalcogenides, the value at 300 K was a median 1.3 times the measured one, and 1.1 to 2.1 for eight in ten. Such cells' Young's moduli average about 14% under the measured ones, so the speeds are probably a little low.", "longitudinal_and_transverse_speeds_km_per_s": [2.64, 1.44], "at_300_k_w_per_m_k": 0.33, "at_high_temperature_w_per_m_k": 0.34}, "thermodynamics": {"method": "Our harmonic sums over the same r²SCAN+rVV10 modes of our DFT code, at constant volume.", "known_error": "They weren't checked against measurements. They leave out anharmonicity, expansion, the glass transition and the configurational entropy.", "heat_capacity_j_per_g_k": {"100 K": 0.228, "150 K": 0.272, "200 K": 0.294, "250 K": 0.305, "300 K": 0.311, "400 K": 0.318, "500 K": 0.322, "600 K": 0.323}, "vibrational_entropy_at_300_k_j_per_k_and_mole_of_atoms": 40.2, "zero_point_energy_mev_per_atom": 26.6}, "vibrations": {"method": "Our sums over the same harmonic r²SCAN+rVV10 modes and Allen–Feldman diffusivities of our DFT code, with the cells pooled. A participation ratio is 1 where all atoms share a mode's energy equally.", "known_error": "They weren't checked against measurements. In four cells of various glasses, VASP's wavenumbers agreed within about 5 cm⁻¹ (root mean square). So small a cell describes the lowest band poorly, and overstates a localised mode's participation ratio.", "columns": ["per cent of the modes", "their mean diffusivity in mm²/s", "per cent of the conductivity at 300 K", "their mean participation ratio at Γ", "per cent of the infrared intensity at Γ, by the Born charges of every cell"], "by_wavenumber_per_cm": {"0 to 20": [1.5, 0.779, 8.9, 0.31, 0.2], "20 to 40": [6.8, 0.356, 18.6, 0.46, 1.1], "40 to 60": [9.9, 0.26, 19.8, 0.48, 2.4], "60 to 80": [11.0, 0.197, 16.6, 0.48, 3.6], "80 to 100": [11.0, 0.15, 12.5, 0.49, 5.0], "100 to 120": [8.2, 0.111, 6.9, 0.42, 5.1], "120 to 140": [5.6, 0.074, 3.1, 0.29, 6.6], "140 to 160": [4.6, 0.065, 2.2, 0.22, 8.8], "160 to 180": [5.5, 0.055, 2.2, 0.21, 11.1], "180 to 200": [7.5, 0.059, 3.2, 0.24, 12.5], "200 to 220": [6.4, 0.043, 2.0, 0.21, 9.3], "220 to 240": [5.1, 0.037, 1.3, 0.17, 9.6], "240 to 260": [4.8, 0.032, 1.1, 0.14, 8.2], "260 to 280": [5.5, 0.028, 1.0, 0.13, 8.2], "280 to 300": [4.5, 0.019, 0.6, 0.1, 5.0], "300 to 320": [2.1, 0.01, 0.1, 0.05, 3.3], "320 to 340": [0.1, 0.001, 0.0, 0.02, 0.1]}}, "dielectric_response": {"method": "Perturbation theory in r²SCAN+rVV10 by our DFT code, on one shifted k-point, with the ions' part from the harmonic modes at Γ. One soft mode can dominate that part in a cell, so these are medians over every cell.", "known_error": "These weren't checked against measurements, and defect levels in a quenched cell's gap can inflate them. In 99 chalcogenide cells the electronic constant was a median 6% above that of a method in VASP, and the static one 9%. In cells 1, 2, 4, 5 and 6, the program warned that the k-points may be too few for this response.", "electronic_dielectric_constant": 9.64, "static_dielectric_constant": 18.8, "mean_born_charges_e": {"Ge": 2.22, "Se": -1.81}}, "run_times": ["r²SCAN+rVV10 relaxation, perturbation theory with a field and Allen–Feldman sums in our DFT code, 6 runs (100 atoms): 885 to 1,042 s each on 16 vCPUs (AMD EPYC)."]}